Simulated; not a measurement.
{"formula": "SrAgSb", "space_group": "P6_3/mmc", "property": "spin–orbit splittings at the band edges", "method": {"name": "r²SCAN with spin–orbit coupling", "program": "dft", "known_error": "In our tests on 11 semiconductors with no atom heavier than tellurium, r²SCAN's split-off energies were typically 5% under the measured ones (in Carrier and Wei, arXiv:cond-mat/0403409), while its gaps are usually too narrow, and its spin splittings have had only one test against measurement (Sakano et al., arXiv:1205.3005)."}, "notes": ["The bands, and so the gap, were made self-consistent with spin–orbit coupling, with no atom moved.", "The crystal has an inversion, which with time reversal keeps every level twofold, so no band's spins are split.", "The ground state's gap with the coupling is from another run, whose band edges were sought in another way.", "The remaining notes are on the crystal's structure and ground state.", "With spin–orbit coupling a gap in r²SCAN+rVV10 is usually too narrow, so it needn't be nearer the real one than the gap without."], "caution": "Some of these results are doubtful; see the notes after them.", "values": {"r²SCAN_gap_without_the_coupling_eV": 0.22, "r²SCAN_gap_with_the_coupling_eV": 0.06, "valence_top_at": "Γ", "conduction_bottom_at": "M", "valence_spin_splitting_meV": 0, "valence_spin_splitting_coefficient_α_eV_Å": 0, "conduction_spin_splitting_meV": 0, "conduction_spin_splitting_coefficient_α_eV_Å": 0}, "structure": {"cell": {"a": 4.762, "c": 8.556}, "sites": [["Sr", "2a", 0, 0, 0], ["Ag", "2c", "1/3", "2/3", 0.25], ["Sb", "2d", "1/3", "2/3", 0.75]], "relaxed_in": "r²SCAN+rVV10", "starting_structure": "a calculated one from the Open Quantum Materials Database"}, "ground_state": {"method": "r²SCAN+rVV10", "program": "dft", "energy_above_hull_meV_per_atom": 0, "magnetic_order": "none"}, "notes_on_the_results": {"notes": ["In so narrow a gap the coupling may have inverted the bands, which this calculation doesn't check.", "Without the coupling, neither edge is a threefold level that lies clear of the other bands, so no split-off energy is given.", "The remaining notes are on the crystal's structure and ground state.", "Learned potentials relaxed some other structures of this formula and put them higher, and DFT didn't calculate them, so one may still be lower.", "In r²SCAN+rVV10, a gap as narrow as this crystal's is often half the real one, or less."]}, "run_times": {"this_property": ["r²SCAN single point, 2 runs (6 atoms): 6 s (75 k-points) and 7 s (320 k-points) on 4 vCPUs (AMD EPYC).", "r²SCAN single point with band energies, 2 runs (6 atoms, 196 k-points): 10 s (bands at 18 k-points) and 15 s (bands at 88 k-points) on 4 vCPUs (AMD EPYC).", "r²SCAN+SOC single point with band energies (6 atoms, 144 k-points, with a search for the band edges over many further k-points): 7 s on 16 vCPUs (AMD EPYC).", "Together these used 4.4 vCPU-minutes."]}}